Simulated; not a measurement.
{"formula": "ScZrS2", "space_group": "R3m", "property": "plasma frequency and Fermi velocity", "method": {"name": "r²SCAN", "program": "The DFT code and BoltzTraP2 26.3.1", "known_error": "In our tests on 28 metals, its plasma frequencies missed the measured ones by 13% in the median and were mostly too high, most of all in the magnets Fe and FeSn, at 1.7 and 2.6 times the measured."}, "notes": ["BoltzTraP2 interpolated the bands from 319 irreducible k-points. The sums over the Fermi surface are at 300 K, without spin–orbit coupling. The plasma frequency is Drude's, unscreened. All electrons are taken to have one mean free path λ, which isn't calculated. Correlations that make electrons heavier are left out."], "values": {"plasma_frequency_eV": 3.56, "rms_fermi_velocity_1e5_m_per_s": 3.58, "resistivity_times_mean_free_path_1e-16_ohm_m2": 14.3, "lowest_plasma_frequency_eV": 3.21, "highest_plasma_frequency_eV": 4.18, "resistivity_times_mean_free_path_along_best_axis_1e-16_ohm_m2": 10.1, "resistivity_times_mean_free_path_along_worst_axis_1e-16_ohm_m2": 18.1}, "structure": {"cell": {"a": 3.55, "c": 19.591}, "sites": [["Sc", "3a", 0, 0, 0], ["Zr", "3a", 0, 0, 0.1704], ["S", "3a", 0, 0, 0.4161], ["S", "3a", 0, 0, 0.5867]], "relaxed_in": "r²SCAN", "starting_structure": "a calculated one from the Alexandria database"}, "ground_state": {"method": "r²SCAN", "program": "dft", "energy_above_hull_meV_per_atom": 104, "magnetic_order": "none"}, "notes_on_the_results": {"notes": ["The plasma frequency is 3.21 eV in the ab plane and 4.18 along c, with a root mean square of 3.56. On their own k-mesh, these sums have 0.68 states per eV and atom at the Fermi level.", "The resistivity times λ is 18.1 × 10⁻¹⁶ Ω m² in the ab plane and 10.1 along c, with a harmonic mean of 14.3."]}, "run_times": {"this_property": ["r²SCAN single point with band energies, 3 runs (4 atoms, 722 k-points): from 14 s (bands at 132 k-points) to 21 s (bands at 319 k-points) on 4 vCPUs (Intel Xeon), summing to 52 s.", "BoltzTraP2, band interpolation and Boltzmann transport, 2 runs (4 atoms): 3 s (3 bands, 132 irreducible k-points) and 3 s (4 bands, 319 irreducible k-points) on 4 vCPUs (Intel Xeon).", "Together these used 3.9 vCPU-minutes."]}}